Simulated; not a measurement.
{"material": "amorphous SiO₂/largely crystalline HfO₂ with an oxide layer of 50% Dy and 50% Nb", "family": "dipole layers between amorphous silica and largely crystalline hafnia", "design": {"dopant": "Dy", "codopant": "Nb", "share": 50}, "added_cations_1e14_per_cm2": {"Dy": 3.63, "Nb": 3.63}, "method": "Learned potentials made this structure. NEP89 quenched the two films, and PET-MAD relaxed them, and then, with every mass set to 25 u, melted the middle of the stack at 5000 K, held it at 3200 K for 4.5 ps, cooled it to 1400 K in 9 ps and then to 100 K, and relaxed it. r²SCAN in our DFT code at 500 eV (PAW, Γ point, dipole correction) then relaxed it for up to 12 steps, towards 0.12 eV/Å. Atoms tagged 0 stayed where the potentials put them, and those tagged 2 moved as one body. The undoped stacks' and crystalline oxides' values were calculated beforehand in our DFT code, with the same PAW files. A threshold shift is the vacuum step of a blank, which is the same stack with a layer of HfO₂, less this stack's. The learned potential is poor for open 4f shells, so it melted Y in place of Dy, and only the DFT relaxation tells the two apart. There Dy is trivalent, with its 4f electrons held in the core, so their levels are left out of the gap.", "check_against_measurements": "This method missed its check: for six elements, differences between mean shifts were 0.32 V off, where 0.25 was allowed and predicting no change gives 0.44. That supports a large change's direction, and not its size. The other quantities are unchecked. Measured with Dy alone, in other stacks: about −0.25 V from a 1 nm cap, of which an unknown share reached the interface (Van Elshocht et al., Journal of Vacuum Science and Technology B 27, 209, 2009). No measured shift was compared for Nb.", "limits": "There is no silicon channel, gate metal or fixed charge, and the layer was put at the interface by hand. The potentials have no explicit long-range electrostatics. PET-MAD's energies favour large dipoles more than r²SCAN's do, so it probably exaggerates differences between layers. The slab's free faces can set its gap. The melt's height is fixed by an assumed volume for each oxide, which the added thickness mostly repeats.", "note": "This is one small glass. Its step scatters from glass to glass by 0.6 to 1.2 V, depending on the layer, so only the mean of many is a prediction. A state's shares are as our DFT code divides it among the atoms, and another division would give other shares.", "caution": "Some of these results are doubtful; see the notes after them.", "zero_of_the_shifts": "The blank only adds HfO₂ to HfO₂, which should shift nothing, yet its vacuum step lies 0.26 ± 0.05 V from that of the stack with no layer, for an unknown cause. So the zero of these shifts is unsure by about that much, and those from the blank were mostly more negative than the measured ones.", "threshold_shift_of_all_cells_V": {"mean": -0.308, "standard_error": 0.074, "cells": 126, "mean_from_the_stack_with_no_layer": -0.041}, "r2SCAN": {"vacuum_step_hafnia_less_silica_eV": -0.998, "slab_gap_eV": 3.641, "highest_filled_state_shares": {"O": 0.95, "Si": 0.0, "Hf": 0.05, "Nb": 0.0, "Dy": 0.0}, "lowest_empty_state_shares": {"O": 0.32, "Si": 0.01, "Hf": 0.02, "Nb": 0.63, "Dy": 0.01}, "threshold_shift_V": -0.269, "largest_force_left_eV_per_angstrom": 0.107, "dopants": {"Dy": {"effective_coordination_number": 5.46, "oxygen_bond_angstrom": 2.271, "share_of_its_oxygens_on_Si": 0.37, "share_of_its_oxygens_on_Hf": 0.47}, "Nb": {"effective_coordination_number": 4.15, "oxygen_bond_angstrom": 1.886, "share_of_its_oxygens_on_Si": 0.31, "share_of_its_oxygens_on_Hf": 0.38}}, "Si_O_Si_bridges": 44, "oxygens_on_one_Si": 9, "O_O_bonds": 0}, "structure_from_the_learned_potentials": {"cell_angstrom": [10.5, 10.5, 29.0], "elements": "O O Si O O O O O O Si Si O Si Si Si O O O Si O O O Si O O O Si Si O O Si O O O Si O Si O O Si O O O O O Si O Si O Si Si O O Si Si Si O O O O O Si O O O O Si Si O O O O Hf O O Hf Hf O O Hf O O O Hf O O O O O O O O O Hf O O O Hf Hf O O Hf O Hf O O Hf O Hf O Hf O O O Hf O Hf Hf O O O O O Hf Hf O Hf Hf Hf Hf O O O O O O Hf O O O O Hf O O O O Nb O O Dy O O O Nb O Nb O Nb O O O Dy O Dy O Dy O O", "tags": "011110111000001011111011111000010110111000100010011000110110111011010101211221211111222112112222112221111222212121111222221121121111112211222222111111111111111111111111", "positions_angstrom": [[4.499, 5.243, 7.839], [1.458, 2.204, 9.744], [5.081, 5.015, 12.183], [8.188, 7.062, 15.046], [1.788, 8.679, 13.563], [5.368, 9.921, 7.668], [8.34, 5.029, 10.728], [4.452, 8.831, 11.764], [0.094, 6.15, 9.764], [0.792, 3.009, 8.489], [7.914, 2.068, 6.215], [8.447, 5.785, 8.348], [2.76, 0.124, 5.474], [0.438, 2.083, 5.704], [9.366, 5.103, 9.506], [2.792, 8.955, 5.061], [0.532, 5.926, 14.481], [2.147, 7.681, 10.778], [1.482, 6.205, 10.592], [9.272, 6.879, 12.673], [1.418, 0.065, 11.61], [0.823, 3.657, 5.32], [3.614, 8.338, 10.46], [6.042, 1.226, 9.671], [8.878, 9.252, 13.434], [7.298, 2.8, 11.59], [1.161, 1.665, 11.274], [3.788, 9.513, 7.862], [1.086, 4.467, 7.77], [6.609, 2.054, 5.21], [2.963, 7.455, 5.892], [4.494, 7.208, 9.684], [4.731, 3.863, 5.584], [4.171, 3.866, 12.804], [4.198, 5.638, 9.402], [4.02, 1.155, 5.056], [10.265, 5.651, 13.073], [3.838, 2.377, 14.677], [4.529, 8.53, 14.436], [8.201, 5.135, 6.891], [9.337, 1.757, 5.462], [6.716, 5.608, 6.322], [6.724, 7.902, 12.97], [8.079, 3.522, 6.919], [2.84, 0.066, 7.094], [6.01, 0.874, 8.084], [5.094, 4.882, 10.543], [5.057, 2.26, 5.742], [9.622, 5.495, 6.121], [6.354, 1.498, 11.252], [5.119, 8.012, 13.01], [3.342, 8.028, 7.369], [1.396, 0.926, 5.014], [5.08, 5.308, 6.309], [3.693, 2.225, 12.958], [7.909, 4.235, 12.052], [7.493, 1.018, 7.405], [2.24, 2.457, 12.198], [3.873, 5.002, 18.383], [1.676, 6.366, 5.909], [2.642, 5.336, 9.834], [8.238, 7.757, 13.579], [9.889, 3.578, 9.205], [4.261, 6.503, 5.511], [3.47, 9.59, 9.45], [9.26, 4.337, 12.998], [0.707, 5.04, 6.258], [1.701, 10.21, 13.194], [0.707, 1.94, 7.286], [1.07, 5.604, 12.058], [5.08, 1.998, 7.355], [7.374, 3.558, 15.04], [9.075, 4.713, 22.447], [5.495, 10.201, 20.31], [8.128, 1.355, 14.107], [3.824, 2.126, 23.552], [7.324, 2.127, 23.554], [1.943, 10.305, 16.455], [5.573, 6.075, 23.927], [2.298, 8.741, 18.088], [4.08, 10.223, 18.029], [5.637, 7.535, 20.169], [0.454, 5.29, 18.352], [9.021, 9.053, 18.651], [0.32, 8.849, 22.171], [9.076, 3.271, 23.976], [3.823, 8.849, 22.168], [2.107, 2.284, 20.118], [7.473, 2.565, 18.028], [3.827, 6.127, 21.969], [0.345, 2.729, 18.371], [9.05, 7.564, 20.103], [7.318, 8.848, 22.169], [9.068, 9.961, 22.454], [7.321, 6.129, 21.969], [9.069, 0.827, 23.926], [2.095, 5.043, 20.332], [0.394, 6.543, 19.907], [5.571, 9.965, 22.457], [7.328, 3.598, 22.16], [2.072, 3.268, 23.97], [0.343, 1.219, 19.836], [5.621, 2.183, 20.005], [5.508, 3.718, 18.731], [9.053, 5.024, 20.213], [0.324, 6.129, 21.967], [5.576, 4.715, 22.445], [5.572, 0.83, 23.933], [0.32, 7.372, 23.557], [7.35, 7.791, 18.202], [3.822, 7.373, 23.557], [4.089, 7.745, 18.201], [9.068, 8.517, 23.981], [5.549, 4.986, 20.368], [9.193, 3.897, 18.509], [2.185, 7.547, 19.853], [7.337, 6.415, 19.868], [0.322, 2.126, 23.551], [2.071, 6.073, 23.923], [3.826, 3.597, 22.158], [2.072, 0.826, 23.924], [0.32, 0.878, 21.967], [6.045, 0.877, 15.845], [7.404, 1.181, 19.856], [7.318, 7.373, 23.558], [3.103, 0.501, 13.534], [2.083, 3.787, 18.671], [2.071, 9.96, 22.452], [5.672, 8.982, 18.719], [3.886, 6.404, 19.846], [7.027, 5.119, 18.347], [9.05, 2.304, 20.04], [2.097, 10.25, 20.011], [9.077, 10.248, 20.326], [3.829, 0.878, 21.97], [2.071, 8.516, 23.98], [3.757, 1.031, 19.729], [1.971, 7.542, 16.46], [7.319, 0.879, 21.97], [0.324, 3.598, 22.157], [5.569, 8.52, 23.986], [2.075, 4.712, 22.445], [9.072, 6.075, 23.925], [5.574, 3.273, 23.972], [0.26, 7.953, 18.349], [10.091, 1.743, 11.749], [7.438, 2.061, 16.032], [5.566, 3.651, 16.677], [6.628, 5.008, 12.719], [2.63, 6.975, 14.488], [3.751, 2.495, 18.221], [7.388, 0.298, 11.681], [2.132, 3.947, 16.56], [3.836, 3.858, 15.916], [4.221, 5.502, 15.27], [0.055, 0.09, 16.142], [10.484, 0.065, 18.197], [8.925, 0.532, 12.794], [0.419, 0.355, 14.114], [9.608, 9.05, 16.339], [7.322, 10.314, 18.371], [4.043, 0.075, 15.51], [4.975, 1.559, 12.114], [7.033, 5.452, 16.063], [9.323, 1.51, 16.281], [10.333, 6.653, 16.437], [8.993, 4.935, 16.769], [4.478, 6.474, 12.734]]}, "structure_after_r2SCAN": {"cell_angstrom": [10.5, 10.5, 29.0], "elements": "O O Si O O O O O O Si Si O Si Si Si O O O Si O O O Si O O O Si Si O O Si O O O Si O Si O O Si O O O O O Si O Si O Si Si O O Si Si Si O O O O O Si O O O O Si Si O O O O Hf O O Hf Hf O O Hf O O O Hf O O O O O O O O O Hf O O O Hf Hf O O Hf O Hf O O Hf O Hf O Hf O O O Hf O Hf Hf O O O O O Hf Hf O Hf Hf Hf Hf O O O O O O Hf O O O O Hf O O O O Nb O O Dy O O O Nb O Nb O Nb O O O Dy O Dy O Dy O O", "tags": "011110111000001011111011111000010110111000100010011000110110111011010101211221211111222112112222112221111222212121111222221121121111112211222222111111111111111111111111", "positions_angstrom": [[4.499, 5.243, 7.839], [1.54, 2.212, 9.691], [5.195, 4.937, 12.136], [8.352, 6.971, 14.892], [1.977, 8.571, 13.407], [5.368, 9.921, 7.668], [8.379, 5.016, 10.711], [4.553, 8.778, 11.706], [0.146, 6.131, 9.71], [0.792, 3.009, 8.489], [7.914, 2.068, 6.215], [8.447, 5.785, 8.348], [2.76, 0.124, 5.474], [0.438, 2.083, 5.704], [9.394, 5.104, 9.486], [2.792, 8.955, 5.061], [0.679, 5.85, 14.355], [2.216, 7.617, 10.729], [1.548, 6.147, 10.519], [9.409, 6.778, 12.529], [1.564, -0.003, 11.481], [0.823, 3.657, 5.32], [3.675, 8.294, 10.428], [6.061, 1.227, 9.657], [9.045, 9.139, 13.277], [7.428, 2.733, 11.537], [1.307, 1.61, 11.2], [3.788, 9.513, 7.862], [1.086, 4.467, 7.77], [6.609, 2.054, 5.21], [2.963, 7.455, 5.892], [4.56, 7.171, 9.657], [4.731, 3.863, 5.584], [4.291, 3.785, 12.752], [4.264, 5.601, 9.4], [4.02, 1.155, 5.056], [10.389, 5.555, 12.972], [3.986, 2.26, 14.613], [4.691, 8.439, 14.348], [8.201, 5.135, 6.891], [9.337, 1.757, 5.462], [6.716, 5.608, 6.322], [6.861, 7.822, 12.83], [8.079, 3.522, 6.919], [2.84, 0.066, 7.094], [6.01, 0.874, 8.084], [5.196, 4.829, 10.498], [5.057, 2.26, 5.742], [9.622, 5.495, 6.121], [6.488, 1.431, 11.212], [5.257, 7.937, 12.913], [3.342, 8.028, 7.369], [1.396, 0.926, 5.014], [5.08, 5.308, 6.309], [3.833, 2.128, 12.908], [8.014, 4.165, 12.017], [7.493, 1.018, 7.405], [2.395, 2.376, 12.124], [4.077, 4.899, 18.131], [1.676, 6.366, 5.909], [2.714, 5.272, 9.799], [8.381, 7.664, 13.429], [9.9, 3.563, 9.208], [4.261, 6.503, 5.511], [3.489, 9.564, 9.448], [9.384, 4.248, 12.927], [0.707, 5.04, 6.258], [1.858, 10.104, 13.056], [0.707, 1.94, 7.286], [1.17, 5.468, 11.948], [5.08, 1.998, 7.355], [7.576, 3.414, 14.841], [9.268, 4.641, 22.224], [5.68, 10.109, 20.085], [8.318, 1.207, 13.976], [4.017, 2.054, 23.33], [7.517, 2.055, 23.332], [2.093, 10.215, 16.295], [5.766, 6.003, 23.705], [2.484, 8.655, 17.911], [4.263, 10.13, 17.818], [5.829, 7.447, 19.95], [0.618, 5.215, 18.152], [9.202, 8.967, 18.454], [0.513, 8.777, 21.948], [9.27, 3.198, 23.754], [4.016, 8.776, 21.945], [2.315, 2.197, 19.894], [7.663, 2.46, 17.847], [4.021, 6.055, 21.746], [0.535, 2.643, 18.175], [9.232, 7.487, 19.906], [7.511, 8.775, 21.947], [9.261, 9.889, 22.231], [7.515, 6.056, 21.746], [9.262, 0.755, 23.704], [2.294, 4.968, 20.106], [0.581, 6.469, 19.701], [5.764, 9.893, 22.234], [7.521, 3.526, 21.938], [2.266, 3.196, 23.748], [0.53, 1.139, 19.624], [5.802, 2.087, 19.784], [5.723, 3.621, 18.521], [9.247, 4.947, 20.003], [0.517, 6.057, 21.745], [5.769, 4.643, 22.223], [5.765, 0.758, 23.711], [0.514, 7.3, 23.334], [7.546, 7.687, 17.994], [4.015, 7.301, 23.334], [4.279, 7.645, 17.989], [9.261, 8.444, 23.759], [5.739, 4.903, 20.139], [9.383, 3.809, 18.301], [2.388, 7.458, 19.65], [7.533, 6.33, 19.65], [0.515, 2.053, 23.328], [2.264, 6.001, 23.701], [4.019, 3.525, 21.936], [2.265, 0.754, 23.701], [0.513, 0.806, 21.745], [6.233, 0.746, 15.685], [7.602, 1.094, 19.637], [7.511, 7.3, 23.335], [3.238, 0.41, 13.423], [2.252, 3.707, 18.466], [2.264, 9.888, 22.229], [5.865, 8.885, 18.505], [4.083, 6.311, 19.613], [7.247, 5.011, 18.14], [9.239, 2.231, 19.841], [2.286, 10.166, 19.788], [9.263, 10.176, 20.118], [4.023, 0.806, 21.747], [2.265, 8.444, 23.757], [3.95, 0.949, 19.499], [2.129, 7.446, 16.299], [7.512, 0.806, 21.748], [0.517, 3.526, 21.934], [5.762, 8.447, 23.763], [2.269, 4.64, 22.223], [9.265, 6.003, 23.703], [5.768, 3.2, 23.749], [0.452, 7.885, 18.177], [10.242, 1.686, 11.668], [7.617, 1.936, 15.849], [5.794, 3.545, 16.478], [6.732, 4.925, 12.705], [2.774, 6.848, 14.362], [3.937, 2.418, 17.967], [7.538, 0.218, 11.534], [2.272, 3.914, 16.374], [4.006, 3.781, 15.824], [4.4, 5.405, 15.14], [0.214, -0.01, 15.962], [10.647, -0.018, 18.009], [9.09, 0.417, 12.635], [0.567, 0.229, 13.952], [9.76, 8.948, 16.164], [7.511, 10.222, 18.164], [4.216, -0.029, 15.377], [5.151, 1.474, 12.125], [7.23, 5.307, 15.85], [9.514, 1.428, 16.125], [10.465, 6.588, 16.278], [9.189, 4.81, 16.545], [4.6, 6.407, 12.646]]}, "notes_on_the_results": {"known_limit": "Where our DFT code holds a lanthanide's 4f shell in the core, it uses pslibrary's PAW files with an added f projector. That projector was set by agreement with VASP, so a repeat in VASP isn't wholly independent. "}, "run_times": ["melt and quench of 2 cells with the learned potential PET-MAD, 64 runs (168 atoms): 1,987 to 5,715 s each on 4 vCPUs (AMD EPYC, Intel Xeon).", "r²SCAN relaxation in our DFT code, 127 runs (168 atoms): 121 to 622 s each on 16 vCPUs (AMD EPYC, Intel Xeon).", "HSE06 single point in our DFT code, 4 runs (168 atoms): 424 to 1,151 s each on 16 vCPUs (AMD EPYC, Intel Xeon)."]}